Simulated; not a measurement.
{"formula": "BaAu6Zn12", "space_group": "R-3m", "property": "electric field gradients and quadrupole couplings", "method": {"name": "r²SCAN", "program": "dft", "known_error": "These runs use's own PAW data, which differ from the ground state's."}, "notes": ["The gradients are for atoms at rest. Vzz is the tensor's principal value of largest size. A coupling is the size of eQVzz/h, for the isotope's tabulated quadrupole moment Q (Stone, IAEA, INDC(NDS)-0833, 2021). A site's number counts its element's sites in the structure's order.", "Spin–orbit coupling is left out, which can move the gradients at and beside Au. In our tests it moved some heavy elements' by next to nothing, and Bi's in Bi₂Se₃ by over half."], "caution": "Some of these results are doubtful; see the notes after them.", "structure": {"cell": {"a": 11.46, "c": 9.061}, "sites": [["Ba", "3a", 0, 0, 0], ["Au", "18h", 0.1398, 0.8602, 0.5861], ["Zn", "18g", 0.3887, 0, 0.5], ["Zn", "18h", 0.0955, 0.9045, 0.309]], "relaxed_in": "r²SCAN", "starting_structure": "a calculated one from the Alexandria database"}, "values": {"sites": {"Ba": {"Vzz_1e21_V_per_m2": 1.86, "asymmetry": 0.0, "isotope": "137Ba", "quadrupole_coupling_size_MHz": 10.6, "highest_NQR_line_MHz": 5.32}, "Au": {"Vzz_1e21_V_per_m2": -8.27, "asymmetry": 0.82, "Vzz_axis": "at 64° to its shortest bond (to Zn)", "isotope": "197Au", "quadrupole_coupling_size_MHz": 109, "highest_NQR_line_MHz": 60.5}, "Zn1": {"Vzz_1e21_V_per_m2": 2.83, "asymmetry": 0.94, "isotope": "67Zn", "quadrupole_coupling_size_MHz": 8.34, "highest_NQR_line_MHz": 2.23}, "Zn2": {"Vzz_1e21_V_per_m2": 5.48, "asymmetry": 0.38, "isotope": "67Zn", "quadrupole_coupling_size_MHz": 16.2, "highest_NQR_line_MHz": 4.73}}}, "ground_state": {"method": "r²SCAN", "program": "dft", "energy_above_hull_meV_per_atom": 45, "magnetic_order": "none"}, "notes_on_the_results": {"notes": ["By Löwdin's projections in the DFT code, Au's d orbitals hold 9.77 electrons, and dxy + dx²−y² − (dxz + dyz)/2 − dz² is +0.02, with z along the axis of Vzz. These counts move charge from anions to cations, so they compare only between sites with like neighbours, and to about 0.03 electron. A positive imbalance makes Vzz more positive, but uneven p orbitals, which aren't counted, often outweigh it.", "The gradient at Au is less sure than the known error says. Those of linear gold(I) were 11 to 38% too small, and those of square-planar gold(III) up to 1.9 mm/s off, most of all where the measured one is near zero.", "At Ba, Zn1 and Zn2, a coarser mesh of k-points may change the gradient by up to a quarter, or by 0.04 × 10²¹ V/m² where it is small.", "Where the asymmetry is near 1, Vzz's sign and axis say little."]}, "run_times": {"this_property": ["r²SCAN single point with electric field gradients (19 atoms, 9×9×9 k-mesh): 78 s on 4 vCPUs (Intel Xeon).", "r²SCAN single point with electric field gradients on a coarser k-mesh as a check (19 atoms, 7×7×7 k-mesh): 86 s on 4 vCPUs (Intel Xeon).", "r²SCAN single point (19 atoms, 7×7×7 k-mesh): 28 s on 16 vCPUs (Intel Xeon).", "Together these used 18 vCPU-minutes."]}}